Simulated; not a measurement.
{"film": "amorphous In–Ga–Zn oxide (In:Ga:Zn = 2:1:3)", "defect": "one H in an oxygen vacancy", "series": "Single H atoms in oxygen vacancies in amorphous In–Ga–Zn oxide (In:Ga:Zn = 2:1:3), from site to site", "method": "Plane-wave PAW DFT in our DFT code, at the one k-point (¼, ¼, ¼) and at the film's own fixed lattice. r²SCAN found the structures, with the middle of a smooth cutoff at 330 eV in the searches and then at 540 eV. HSE06, DD-PBE0 and HISS are single points at those structures, at 510 eV. DD-PBE0 has 1/ε∞ = 0.26 of exact exchange, by the film's calculated ε∞, and HISS is a double range-separated hybrid. An even number of electrons was relaxed without spin, and then tested for a lower magnetic state in r²SCAN, but in the hybrids only at saddles with a narrow gap. \"HSE06, relaxed\" is no single point, but has each structure converged again in HSE06. At each charge DFT relaxed starting structures about the site, and for a full shell that stayed there a learned potential proposed more. The lowest form at the site was taken, which needn't be the lowest in the cell. Where hops were searched, it then settled, step by step, into any lower minimum that it reaches with its electrons kept, either over less than 0.2 eV or, if that minimum is no hop away, by a way no higher than its lowest hop. Values are for the settled form unless they say otherwise. Only forms with the H on metal were searched, and a hydroxyl beside trapped electrons may lie lower. Further electrons count as the defect's if a metal within 4.2 Å of the H has a good share of them, so their trap may be a new bond beside it. Some starts at −1 moved metals or an O by 1 to 3 Å to make room for one, and how fast such a form arises is unknown. The learned potential followed up only the first round of those starts, and only where that gave a new or lower form. A formation energy has the Fermi level at the conduction edge, counts O from ½O₂ and H from ½H₂ at rest, and has Kumagai and Oba's correction for a charge's images. A level (q/q′) is the Fermi level at which those charges tie. Levels are counted from the same method's conduction edge in the perfect cell, with its atoms at rest, so a negative one is in the gap and a positive one in the band. That edge is at Γ, from a 2×2×2 mesh. Electrons that spread over more than a quarter of the atoms are the band's, and give no value. Atoms' shares and charges, lengths and harmonic wavenumbers are r²SCAN's. A free energy adds the ideal gas and three modes for each atom that comes or goes, and no other change in the film's vibrations or edges. To see whether the glass itself had relaxed, each full shell's form was undone, with any missing O put back in the best of up to 25 holes. A form one hop away wasn't, and may include such a gain. It's the end of one of the lowest few hops, and others may end lower. In, Ga and Zn count as bonded to O within 2.65, 2.35 and 2.5 Å, and to H within 2.45, 2.2 and 2.25. A bond to O is broken or made if it passes that by 0.15 Å on both sides. Coordinates are in Å from the O, the vacant site, the H or the middle of two H.", "film's_making": "The film is modelled by 7 cubic, periodic and stoichiometric cells of 162 atoms, with no surface and no hydrogen of their own. A learned potential cooled each from a melt, at 10 K/ps from 1,900 to 700 K, at no pressure. 3 more of this film's cells were dropped for beginning to crystallise. r²SCAN relaxed the cells to zero pressure, though a cube keeps a shear stress of about 1 GPa, and aged them: it put a vacancy (neutral, and +2) or a proton at each O, or a hydride beside each metal atom, relaxed, undid that and relaxed again, and kept any form that was over 0.04 eV lower with no O–O or metal–metal bond. A wider search can still find lower ones. A sputtered or ALD film isn't made so, and its structure may differ.", "known_errors": "At 34 sites r²SCAN's search was repeated with twice the effort and another seed. Of their 60 forms, 49 kept their energy within 0.05 eV. Seven came out lower, by up to 0.4 eV (about 30% of r²SCAN's gap), and four higher, by up to 0.75. Forms in five compositions were relaxed again in cells eight times as large, in r²SCAN at the lower cutoff and with no new search. Some bare vacancies then gave their electrons to the band, and fell by 0.4 to 1.5 eV (30% of r²SCAN's gap or more), so the small cell can hold forms that a film wouldn't. They were all three neutral ones whose filled level lay within 0.3 eV of the conduction edge, three of 13 from there to 0.7, and seven of nine at +1 within 0.6, but none of 13 deeper forms. With electrons kept at the defect, 39 levels moved by 0.05 eV (root mean square; 4% of that gap), and 81 formation energies by 0.06, but 20 others, in which more than five atoms move over 0.5 Å, by 0.18 (15%). At the same structures, 16 r²SCAN levels differed in VASP by 0.04 eV, and 40 formation energies by 0.07 (root mean squares; 3 and 5% of the gap). From each method's conduction edge, 29 levels lay on average 0.57 eV higher in r²SCAN than in the RPA with G₀W₀'s edge, and 0.40 higher in HSE06 (19 and 14% of G₀W₀'s gap). DD-PBE0's and HISS's differed from the RPA's by 2 and 5% of it (root mean squares), though their gaps are 17% wider. Those tests were made before starts that rearrange the film were added at −1. With about twice the starts, that form's energy then stayed within 0.05 eV at 11 of 16 sites, fell at two, by up to 0.7 eV (about half of r²SCAN's gap), and rose at three, by up to 0.5. In cells eight times as large, 20 forms with two electrons trapped beside one H were relaxed again too. Five of the nine whose filled level lay over r²SCAN's conduction edge or within 0.3 eV of it gave them to the band, but none of 11 deeper ones. With their electrons kept, their levels moved by 0.05 eV (root mean square; 3% of r²SCAN's gap). ", "lab_check": "We found no measured thermodynamic level or formation energy of this defect in an amorphous film, so those and their trends with composition are unchecked. In crystalline ZnO, r²SCAN makes H on an O site a shallow donor, as is observed. Five of hydrogen's harmonic wavenumbers in crystalline ZnO and In₂O₃ were 5.3% from measured ones in r²SCAN (root mean square, with the stretches' anharmonicity taken out), which just misses our bar of 5%. This defect's two were 8% low and 5% high. HSE06's gap of amorphous InGaZnO₄ is 21% under measured ones, and DD-PBE0's and HISS's are 8 to 9% over.", "cell": {"atoms": "In24 Ga12 Zn36 O90", "side_Å": 12.71, "film's_density_g/cm³": 6.06}, "site": "cell 5, site 106 (In2GaZn), an O that was chosen at random, apart from its cell's others", "that_O_in_the_perfect_film": {"its_metals_(and_how_many_O_each_has)": "Ga at 1.87 Å (5 O), In at 2.14 Å (6 O), Zn at 2.22 Å (5 O), In at 2.25 Å (6 O)", "Bader_charge_e": -1.32, "electron's_potential_energy_over_the_mean_at_O_eV": -0.01, "atoms_within_3.5_Å_xyz": "O 0.00 0.00 0.00; Ga -0.60 0.78 -1.59; In 0.48 -2.07 0.25; Zn -1.99 -0.17 0.99; In 0.92 1.94 0.68; O -2.45 1.13 -0.38; O 0.05 2.51 -1.28; O -1.52 -2.17 1.16; O 1.78 0.74 2.24; O 2.53 -1.55 -0.28; O -1.02 0.12 2.86; O 1.07 0.45 -2.81; Zn 1.98 -1.15 -2.18; O -1.74 -0.06 -2.72; O 0.40 -2.41 -2.12; O 1.29 -1.91 2.26; O 2.61 1.80 -0.77; Ga 0.69 -0.36 3.19; Zn 2.86 -0.84 1.48; O -0.76 2.96 1.53"}, "cell's_gap_eV": {"r²SCAN": 1.19, "HSE06": 2.26, "DD-PBE0": 3.05, "HISS": 3.2, "HSE06, relaxed": 2.31}, "calculated_static_permittivity_in_the_correction": 14.4, "charges": [{"charge": "+1", "starting_structures": "26", "hydrogen_is": "H on metal", "hydrogen": [{"nearest_O_Å": 2.729, "its_metals": "Ga at 1.65 Å (4 O), In at 2.16 Å (5 O)", "Bader_charge_e": -0.49}], "from_the_chosen_site_Å": 0.31, "film's_change": {"furthest_move": "Zn by 1.07 Å", "move_over_0.5_Å": "1 Zn", "bonds_broken": "1 Zn–O", "bonds_made": "1 Zn–O"}, "atoms_within_3.5_Å_xyz": "H 0.00 0.00 0.00; Ga -0.74 0.80 -1.24; In 0.35 -2.09 0.42; In 0.81 2.25 0.95; O -2.49 1.11 -0.04; O -0.11 2.55 -0.97; O -1.62 -1.96 1.04; Zn -2.37 -0.22 1.38; O 2.33 -1.45 -0.07; O 0.94 0.53 -2.54; Zn 1.85 -1.09 -1.98; O 1.55 0.85 2.36; O 0.28 -2.36 -1.89; O -1.86 0.01 -2.42; O 2.46 1.91 -0.49; Zn 2.68 -0.73 1.67; O 1.12 -1.81 2.45; O -1.20 0.29 3.06; Ga 0.50 -0.28 3.35", "H's_wavenumbers_cm⁻¹": [1571, 775, 748], "formation_energy_eV": {"r²SCAN": 3.06, "HSE06": 3.05, "DD-PBE0": 3.41, "HISS": 3.64, "HSE06, relaxed": 3.09}, "of_which_the_images'_correction_in_r²SCAN_eV": 0.1, "to_add_for_a_free_energy_eV": {"for its O, against 0.2 bar of O₂": {"100 °C": -0.39}, "for its H, against 0.05 bar of H₂": {"100 °C": 0.31, "250 °C": 0.43}, "note": "Those two gases can't be in equilibrium together. In H₂, water sets a far lower potential for O, which wasn't calculated."}}, {"charge": "0", "starting_structures": "7, of which 7 gave electrons to the conduction band", "no_form": "r²SCAN found none here, and the hybrids weren't tried."}, {"charge": "−1", "starting_structures": "80, of which 50 gave electrons to the conduction band, 7 trapped their charge elsewhere in the film and 1 went to another place or bonding", "hydrogen_is": "H on metal", "hydrogen": [{"nearest_O_Å": 2.761, "its_metals": "In at 1.88 Å (5 O), In at 2.20 Å (5 O)", "Bader_charge_e": -0.47}], "trapped_electrons": {"of_the_highest_filled_level": "Ga with 3 O has 20% (and gains 0.64 e), In with 4 O has 17% (and gains 0.46 e)", "closest_of_those_metals": "Ga–In at 2.70 Å, against 4.22 in the perfect film"}, "from_the_chosen_site_Å": 0.18, "film's_change": {"furthest_move": "Ga by 1.17 Å", "move_over_0.5_Å": "1 Ga and 1 In"}, "atoms_within_3.5_Å_xyz": "H 0.00 0.00 0.00; In 0.26 -1.86 0.13; In 0.73 2.01 0.53; Zn -2.43 -0.11 0.98; O 1.60 0.82 2.10; O 2.38 -1.41 -0.39; O -1.73 -2.01 1.08; O -0.07 2.60 -1.37; O -1.18 0.20 2.77; O 1.12 -1.83 2.16; Zn 1.81 -0.98 -2.28; O -1.82 -0.10 -2.48; Zn 2.69 -0.76 1.38; Ga 0.54 -0.28 3.09; Ga -0.82 1.41 -2.70; O -2.93 1.24 -0.17; O 0.30 -2.32 -2.20; O 2.48 1.88 -0.84; O 0.98 0.64 -3.04; O -0.89 3.03 1.44", "H's_wavenumbers_cm⁻¹": [1252, 724, 673], "trapped_electrons'_Kohn–Sham_level_eV": {"r²SCAN": -0.34, "HSE06": -0.96, "DD-PBE0": -1.69, "HISS": -1.51, "HSE06, relaxed": -1.02}, "formation_energy_eV": {"r²SCAN": 4.63, "HSE06": 4.27, "DD-PBE0": 3.94, "HISS": 4.25, "HSE06, relaxed": 4.23}, "of_which_the_images'_correction_in_r²SCAN_eV": 0.08, "to_add_for_a_free_energy_eV": {"for its O, against 0.2 bar of O₂": {"100 °C": -0.39}, "for its H, against 0.05 bar of H₂": {"100 °C": 0.28}, "note": "Those two gases can't be in equilibrium together. In H₂, water sets a far lower potential for O, which wasn't calculated."}}], "level_(+1/−1)_from_the_conduction_edge_eV": {"r²SCAN": 0.79, "HSE06": 0.61, "DD-PBE0": 0.27, "HISS": 0.3, "HSE06, relaxed": 0.57}, "stable_charge_at_the_conduction_edge,_before_any_hop": {"r²SCAN": "+1", "HSE06": "+1", "DD-PBE0": "+1", "HISS": "+1", "HSE06, relaxed": "+1"}, "those_methods_agree_on_it": true, "formation_energy_of_this_site's_vacancy_with_no_H,_before_any_settling_elsewhere,_by_charge_eV": {"+2": {"r²SCAN": 3.25, "HSE06": 3.44, "DD-PBE0": 4.15, "HISS": 4.43, "HSE06, relaxed": 3.52}, "0": {"r²SCAN": 3.97, "HSE06": 3.76, "DD-PBE0": 3.79, "HISS": 4.14, "HSE06, relaxed": 3.75}}, "energy_of_filling_it_from_H₂,_for_each_H,_with_electrons_at_the_conduction_edge_eV": {"from charge 0 to +1": {"r²SCAN": -0.92, "HSE06": -0.71, "DD-PBE0": -0.38, "HISS": -0.51, "HSE06, relaxed": -0.66}, "from charge +2 to +1": {"r²SCAN": -0.2, "HSE06": -0.39, "DD-PBE0": -0.75, "HISS": -0.8, "HSE06, relaxed": -0.44}}, "note_on_the_runs": "A run of rough relaxations has up to four, with the time of all and the steps of the longest.", "run_times": ["rough r²SCAN relaxations of a search, in our DFT code, 14 runs (162 atoms): 36 to 220 s each on 8 vCPUs (AMD EPYC).", "relaxations with a learned potential, and not DFT, 2 runs (162 atoms): 4 to 7 s each on one shared H100.", "rough r²SCAN relaxations of a search, in our DFT code, 26 runs (162 atoms): 157 to 1,667 s each on 4 vCPUs (AMD EPYC, Intel Xeon).", "r²SCAN relaxation and single point, in our DFT code, 4 runs (162 atoms): 272 to 1,463 s each on 8 vCPUs (Intel Xeon).", "single points in HSE06, DD-PBE0, HISS, with the search for lower states, in our DFT code, 2 runs (162 atoms): 39 to 52 s each on one H100.", "HSE06 relaxation and single point, in our DFT code, 2 runs (162 atoms): 23 to 25 s each on one H100.", "r²SCAN force constants by finite differences, in our DFT code, 3 runs (162 atoms): 178 to 248 s each on 8 vCPUs (AMD EPYC, Intel Xeon).", "the molecule O₂ in each method, in our DFT code (2 atoms): 46 s on one H200.", "the molecule H₂ in each method, in our DFT code (2 atoms): 46 s on one H200.", "single points in HSE06, DD-PBE0, HISS, with the search for lower states, in our DFT code (162 atoms): 1,589 s on 16 vCPUs (Intel Xeon).", "HSE06 relaxation and single point, in our DFT code (162 atoms): 527 s on 16 vCPUs (Intel Xeon).", "single points in r²SCAN, HSE06, DD-PBE0, HISS, with the search for lower states, in our DFT code (162 atoms): 7,338 s on 32 vCPUs (Intel Xeon).", "single points in HSE06, with the search for lower states, in our DFT code (162 atoms): 39 s on one H100."]}